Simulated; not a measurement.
{"formula": "RbI2", "space_group": "I4/mmm", "property": "electric field gradients and quadrupole couplings", "method": {"name": "r²SCAN+rVV10", "program": "dft", "known_error": "In our tests on 74 crystals, 83 quadrupole couplings of various elements lay typically 10% from the measured ones, and within 25% four times in five, though small ones can be far off."}, "notes": ["The gradients are for atoms at rest. Vzz is the tensor's principal value of largest size. A coupling is the size of eQVzz/h, for the isotope's tabulated quadrupole moment Q (Stone, IAEA, INDC(NDS)-0833, 2021). A site's number counts its element's sites in the structure's order.", "Spin–orbit coupling is left out, which can move the gradients at and beside I. In our tests it moved some heavy elements' by next to nothing, and Bi's in Bi₂Se₃ by over half.", "The remaining notes are on the crystal's structure and ground state.", "The gap of a halide in r²SCAN+rVV10 is typically 25 to 35% too narrow, by our tests.", "With spin–orbit coupling a gap in r²SCAN+rVV10 is usually too narrow, so it needn't be nearer the real one than the gap without."], "structure": {"cell": {"a": 4.835, "c": 24.19}, "sites": [["Rb", "4e", 0, 0, 0.145], ["I", "4e", 0, 0, 0.3051], ["I", "4e", 0, 0, 0.4403]], "relaxed_in": "r²SCAN+rVV10", "starting_structure": "a calculated one, made by putting other elements into a structure from the Materials Project or the Crystallography Open Database and relaxing it with the learned potential PET-OMat"}, "values": {"sites": {"Rb": {"Vzz_1e21_V_per_m2": 1.64, "asymmetry": 0.0, "isotope": "87Rb", "quadrupole_coupling_size_MHz": 5.29, "highest_NQR_line_MHz": 2.65}, "I1": {"Vzz_1e21_V_per_m2": 32.1, "asymmetry": 0.0, "Vzz_axis": "along c (towards a neighbouring I)", "isotope": "127I", "quadrupole_coupling_size_MHz": 535, "highest_NQR_line_MHz": 160}, "I2": {"Vzz_1e21_V_per_m2": 104, "asymmetry": 0.0, "Vzz_axis": "along c (towards a neighbouring I)", "isotope": "127I", "quadrupole_coupling_size_MHz": 1728, "highest_NQR_line_MHz": 518}}}, "ground_state": {"method": "r²SCAN+rVV10", "program": "dft", "energy_above_hull_meV_per_atom": 35, "magnetic_order": "none"}, "notes_on_the_results": {"notes": ["By Löwdin's projections, I1's p orbital along the axis of Vzz holds 1.70 electrons, and the two across it 1.93 each on average; I2's p orbital along the axis of Vzz holds 1.26 electrons, and the two across it 1.96 each on average. These counts move charge from anions to cations, so they compare only between sites with like neighbours, and to about 0.03 electron. In our tests such counts followed large changes of a gradient, but not always those of about 10%."]}, "run_times": {"this_property": ["r²SCAN+rVV10 single point with electric field gradients (6 atoms, 128 k-points): 20 s on 4 vCPUs (Intel Xeon).", "r²SCAN+rVV10 single point (6 atoms, 128 k-points): 22 s on 4 vCPUs (Intel Xeon).", "Together these used 2.8 vCPU-minutes."]}}